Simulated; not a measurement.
{"formula": "CaGeO3", "space_group": "Pnma", "property": "the elastic constants, and the bulk, shear and Young's moduli", "method": {"name": "small strains, starting from the crystal as relaxed in optB86b-vdW", "program": "VASP 6.6.1", "run_in": "optB86b-vdW", "as_run": ["VASP strained the relaxed crystal, in optB86b-vdW."], "in_general": "The cell is strained slightly along each independent direction, its atoms are relaxed, and the elastic constants are read from the stresses, in the ground state's own method and magnetic order. The moduli are Hill's means for a dense polycrystal at 0 K. They say how a perfect crystal gives at first, and nothing of when it yields or breaks. Our DFT code, VASP or ABINIT gives the forces and stresses, and our own scripts fit the constants to them. Outside our DFT code they also relax the atoms, and they correct VASP's stress for its cutoff."}, "notes": ["VASP strained the relaxed crystal, in optB86b-vdW."], "values": {"bulk_modulus_in_GPa": 177, "shear_modulus_in_GPa": 105, "Young's_modulus_in_GPa": 262}, "structure": {"cell": {"a": 5.328, "b": 7.488, "c": 5.285}, "sites": [["Ca", "4c", 0.0406, 0.25, 0.4914], ["Ge", "4a", 0, 0, 0], ["O", "4c", 0.485, 0.25, 0.5745], ["O", "8d", 0.2115, 0.5387, 0.71]], "relaxed_in": "optB86b-vdW", "starting_structure": "a calculated one from the Materials Project"}, "notes_on_the_results": {"notes": ["Elastic constants in GPa (atoms relaxed under strains of about 1%, x along a and y in the plane of a and b): C₁₁ = 300, C₁₂ = 111, C₁₃ = 105, C₂₂ = 304, C₂₃ = 126, C₃₃ = 306, C₄₄ = 117, C₅₅ = 89.4, C₆₆ = 135.", "A polycrystal, by Hill's mean: bulk modulus 177 GPa, shear modulus 105 GPa, Young's modulus 262 GPa, Poisson's ratio 0.25."]}, "run_times": {"this_calculation": ["The learned potential PET-OMat, finite-difference Hessian to precondition DFT's relaxation, 7 runs (20 atoms): 13 to 14 s each on 4 vCPUs (AMD EPYC), summing to 96 s.", "VASP, optB86b-vdW relaxation in a fixed cell for the elastic constants, 7 runs (20 atoms, 96 k-points): from 2.3 min (2 steps) to 5.0 min (3 steps) on 32 vCPUs, summing to 26 min.", "Together these used 14 vCPU-hours."]}}